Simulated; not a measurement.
{"formula": "PdSnS4", "space_group": "C2/m", "property": "one free layer's structure and bands, and the energy to peel it off the crystal", "method": {"name": "r²SCAN+rVV10, with HSE06 for the gap that is marked so", "program": "dft", "known_error": "In our tests its exfoliation energies lay within the wide scatter of measurements for three crystals and 35% under the one measurement for a fourth, the gaps of 11 monolayers were on average a fifth narrower than tunnelling spectra give on a substrate (which itself narrows them), and the ionisation energies of three dichalcogenides were within 0.15 eV of the usual values on a substrate, so that with the narrow gaps their affinities came out 0.4 to 0.6 eV too large, while wide-gap BN's ionisation energy was 1.5 eV too small. Those tests were all without HSE06."}, "notes": ["The layer's other figures leave out spin–orbit coupling.", "The shortest contact between the crystal's layers is S–S.", "The layer was relaxed with about 14 Å of vacuum between its images, keeping its symmetry, and wasn't tested for distortions or unstable vibrations. Its cell is converged to about 0.3% by its stress, with any steps made between relaxations in fixed cells.", "The space group and the ground state are the bulk crystal's, as are the sizes of the errors in the later notes, though their warnings about the method hold for the layer too."], "caution": "Some of these results are doubtful; see the notes after them.", "values": {"exfoliation_energy_meV_per_Å2": 21.6, "exfoliation_energy_meV_per_atom": 80, "layer_band_gap_eV": 1.01, "layer_gap_is_direct": false, "layer_least_direct_gap_eV": 1.33, "layer_valence_top_at": "Γ", "layer_conduction_bottom_at": "a point 0.5 of the way from Γ to S", "layer_band_gap_hse06_eV": 1.66, "layer_band_gap_with_spin_orbit_eV": 1.01, "layer_ionisation_energy_eV": 6.57, "layer_electron_affinity_eV": 5.56, "layer_magnetic_order": "none", "layer_thickness_between_outermost_nuclei_Å": 2.82, "layer_strain_when_freed_percent": {"least": -0.5, "greatest": -0.3}, "layer_spacing_in_the_crystal_Å": 5.55, "shortest_contact_between_layers_Å": 3.51}, "structure": {"free_layer": {"layer_group_in_its_standard_setting": "p2/m11", "cell": {"a": 3.587, "b": 6.173, "gamma": 90.0}, "columns": ["element", "x", "y", "height_Å"], "atoms": [["Pd", 0.0, 0.0, 0.0], ["Sn", 0.5, 0.5, 0.0], ["S", 0.0, 0.3154, -1.412], ["S", 0.5, 0.8528, -1.315], ["S", 0.5, 0.1472, 1.315], ["S", 0.0, 0.6846, 1.412]], "relaxed_in": "r²SCAN+rVV10"}, "bulk_crystal": {"cell": {"a": 11.286, "b": 3.605, "c": 6.189, "beta": 100.65}, "sites": [["Pd", "2a", 0, 0, 0], ["Sn", "2d", 0, 0.5, 0.5], ["S", "4i", 0.1268, 0, 0.3572], ["S", "4i", 0.3819, 0, 0.1071]], "relaxed_in": "r²SCAN+rVV10", "starting_structure": "a calculated one from the Alexandria database"}}, "ground_state": {"method": "r²SCAN+rVV10", "program": "dft", "energy_above_hull_meV_per_atom": 37, "magnetic_order": "none"}, "notes_on_the_results": {"notes": ["Where the edges lie is less sure than the gap, since other valleys may come close.", "In HSE06, by the DFT code, at the same positions and without spin–orbit coupling, the layer's gap is 1.66 eV, indirect by 0.19 eV. The crystal's gap in HSE06 is 1.13 eV.", "In the DFT code's r²SCAN+rVV10, the layer's gap is 1.01 eV with spin–orbit coupling and 1.01 eV without.", "The remaining notes are on the crystal's structure and ground state.", "At its size, the gap in r²SCAN+rVV10 is typically 20 to 40% too narrow, by our tests, and can be under half the real one."]}, "run_times": {"this_property": ["r²SCAN+rVV10 single point, 11 runs (6 atoms): from 7 s (18 k-points) to 19 s (315 k-points) on 4 vCPUs (AMD EPYC), summing to 2.8 min.", "r²SCAN+rVV10 single point (6 atoms, 315 k-points): 8 s on 16 vCPUs (Intel Xeon).", "r²SCAN+rVV10 relaxation in a fixed cell, 4 runs (6 atoms, 45 k-points, cell with vacuum, 4 steps): 7 to 10 s each on 16 vCPUs (AMD EPYC), summing to 35 s.", "r²SCAN+rVV10 single point with band energies, 2 runs (6 atoms, bands at 67 k-points, cell with vacuum): 8 s (24 k-points) and 11 s (28 k-points) on 16 vCPUs (AMD EPYC).", "r²SCAN+rVV10 single point with band energies, 2 runs (6 atoms, bands at 35 k-points, cell with vacuum): 14 s (24 k-points) and 18 s (28 k-points) on 4 vCPUs (AMD EPYC).", "HSE06 single point with band energies (6 atoms, 70 k-points, bands at 8 k-points): 28 s on 32 vCPUs (AMD EPYC).", "HSE06 single point with band energies (6 atoms, 128 k-points, bands at 6 k-points): 19 s on 16 vCPUs (AMD EPYC).", "HSE06 single point (6 atoms, 128 k-points): 13 s on 16 vCPUs (AMD EPYC).", "r²SCAN+rVV10+SOC single point with band energies (6 atoms, 18 k-points, bands at 14 k-points): 9 s on 16 vCPUs (AMD EPYC).", "Together these used 56 vCPU-minutes."]}}